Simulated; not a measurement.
{"formula": "CsYZnTe3", "space_group": "Cmcm", "property": "infrared spectrum", "method": {"name": "r²SCAN+rVV10, from the harmonic vibrations at Γ and the Born charges, with the response to a field in r²SCAN", "program": "dft", "known_error": "In our tests of r²SCAN on 200 measured infrared and Raman lines of 41 crystals, half of the frequencies were within 1.6% and nine in ten within 7%, soft ones worst, but no intensity was compared with a measurement."}, "notes": ["By symmetry, the optical modes are 5Ag + 4B1g + B2g + 5B3g, seen in Raman spectra alone; 6B1u + 6B2u + 4B3u, seen in infrared spectra alone; and 2Au, seen in neither.", "Only a few kinds of bond are examined in naming a mode's motion, so it may also stretch others.", "The lines are at their harmonic, transverse frequencies. Stability away from Γ wasn't calculated. Intensities are areas, averaged over directions and for a mole of the formula as it's written. A relative one has the largest as 100, and is null where symmetry forbids the line. Brackets give the direction of the field that is absorbed. Only the main shares of the kinetic energy are given.", "The values leave out spin–orbit coupling.", "The remaining notes are on the crystal's structure and ground state.", "The gap in r²SCAN+rVV10 is typically 20 to 30% too narrow, by our tests.", "With spin–orbit coupling a gap in r²SCAN+rVV10 is usually too narrow, so it needn't be nearer the real one than the gap without."], "caution": "Some of these results are doubtful; see the notes after them.", "values": {"infrared_active_lines": 16, "strongest_line_cm-1": 146, "its_intensity_km_per_mol": 345, "total_intensity_km_per_mol": 983, "highest_polar_longitudinal_frequency_cm-1": 203, "lines": [{"frequency_cm-1": 30, "symmetry": "B1u (∥ c)", "relative_intensity": 0, "raman_active": false, "kinetic_energy": "Te 47%, Cs 33%, Y 18%"}, {"frequency_cm-1": 42, "symmetry": "B1g", "relative_intensity": null, "raman_active": true, "kinetic_energy": "Cs 59%, Te 29%"}, {"frequency_cm-1": 44, "symmetry": "Au", "relative_intensity": null, "raman_active": false, "kinetic_energy": "Te 71%, Y 29%"}, {"frequency_cm-1": 44, "symmetry": "Ag", "relative_intensity": null, "raman_active": true, "kinetic_energy": "Te 47%, Cs 32%, Zn 21%"}, {"frequency_cm-1": 48, "symmetry": "B3g", "relative_intensity": null, "raman_active": true, "kinetic_energy": "Cs 95%"}, {"frequency_cm-1": 58, "symmetry": "B3u (∥ a)", "relative_intensity": 1, "raman_active": false, "kinetic_energy": "Cs 74%, Te 16%"}, {"frequency_cm-1": 61, "symmetry": "B1g", "relative_intensity": null, "raman_active": true, "kinetic_energy": "Cs 38%, Te 34%, Zn 28%"}, {"frequency_cm-1": 61, "symmetry": "B3u (∥ a)", "relative_intensity": 0, "raman_active": false, "kinetic_energy": "Te 55%, Zn 31%"}, {"frequency_cm-1": 62, "symmetry": "B1u (∥ c)", "relative_intensity": 2, "raman_active": false, "kinetic_energy": "Cs 46%, Te 40%"}, {"frequency_cm-1": 62, "symmetry": "B3g", "relative_intensity": null, "raman_active": true, "kinetic_energy": "Te 73%, Zn 26%"}, {"frequency_cm-1": 66, "symmetry": "Ag", "relative_intensity": null, "raman_active": true, "kinetic_energy": "Cs 63%, Te 28%"}, {"frequency_cm-1": 66, "symmetry": "B2u (∥ b)", "relative_intensity": 0, "raman_active": false, "kinetic_energy": "Te 67%, Zn 19%"}, {"frequency_cm-1": 71, "symmetry": "B2u (∥ b)", "relative_intensity": 11, "raman_active": false, "kinetic_energy": "Cs 75%, Te 19%"}, {"frequency_cm-1": 74, "symmetry": "B1u (∥ c)", "relative_intensity": 10, "raman_active": false, "kinetic_energy": "Te 59%, Y 27%"}, {"frequency_cm-1": 91, "symmetry": "B2g", "relative_intensity": null, "raman_active": true, "kinetic_energy": "Te 100%"}, {"frequency_cm-1": 94, "symmetry": "B1g", "relative_intensity": null, "raman_active": true, "kinetic_energy": "Te 96%"}, {"frequency_cm-1": 108, "symmetry": "B3g", "relative_intensity": null, "raman_active": true, "kinetic_energy": "Te 95%"}, {"frequency_cm-1": 114, "symmetry": "B2u (∥ b)", "relative_intensity": 0, "raman_active": false, "kinetic_energy": "Te 66%, Y 20%"}, {"frequency_cm-1": 116, "symmetry": "Ag", "relative_intensity": null, "raman_active": true, "kinetic_energy": "Te 96%"}, {"frequency_cm-1": 123, "symmetry": "B1g", "relative_intensity": null, "raman_active": true, "kinetic_energy": "Zn 58%, Te 42%", "motion": "stretches Zn–Te"}, {"frequency_cm-1": 124, "symmetry": "B3u (∥ a)", "relative_intensity": 27, "raman_active": false, "kinetic_energy": "Zn 59%, Te 41%", "motion": "stretches Zn–Te"}, {"frequency_cm-1": 125, "symmetry": "Ag", "relative_intensity": null, "raman_active": true, "kinetic_energy": "Te 97%"}, {"frequency_cm-1": 128, "symmetry": "B3u (∥ a)", "relative_intensity": 93, "raman_active": false, "kinetic_energy": "Y 69%, Te 31%"}, {"frequency_cm-1": 128, "symmetry": "Au", "relative_intensity": null, "raman_active": false, "kinetic_energy": "Y 71%, Te 29%"}, {"frequency_cm-1": 130, "symmetry": "B2u (∥ b)", "relative_intensity": 0, "raman_active": false, "kinetic_energy": "Te 44%, Y 37%, Zn 18%"}, {"frequency_cm-1": 136, "symmetry": "B3g", "relative_intensity": null, "raman_active": true, "kinetic_energy": "Te 99%"}, {"frequency_cm-1": 146, "symmetry": "B1u (∥ c)", "relative_intensity": 100, "raman_active": false, "kinetic_energy": "Y 48%, Te 29%, Zn 23%"}, {"frequency_cm-1": 158, "symmetry": "B1u (∥ c)", "relative_intensity": 15, "raman_active": false, "kinetic_energy": "Y 52%, Te 43%"}, {"frequency_cm-1": 162, "symmetry": "Ag", "relative_intensity": null, "raman_active": true, "kinetic_energy": "Zn 67%, Te 33%", "motion": "stretches Zn–Te"}, {"frequency_cm-1": 175, "symmetry": "B2u (∥ b)", "relative_intensity": 7, "raman_active": false, "kinetic_energy": "Y 77%, Te 20%"}, {"frequency_cm-1": 188, "symmetry": "B3g", "relative_intensity": null, "raman_active": true, "kinetic_energy": "Zn 72%, Te 28%", "motion": "stretches Zn–Te"}, {"frequency_cm-1": 196, "symmetry": "B2u (∥ b)", "relative_intensity": 15, "raman_active": false, "kinetic_energy": "Y 37%, Zn 36%, Te 27%", "motion": "stretches Zn–Te"}, {"frequency_cm-1": 198, "symmetry": "B1u (∥ c)", "relative_intensity": 4, "raman_active": false, "kinetic_energy": "Zn 48%, Y 27%, Te 25%", "motion": "stretches Zn–Te"}]}, "structure": {"cell": {"a": 4.385, "b": 16.731, "c": 11.638}, "sites": [["Cs", "4c", 0, 0.2557, 0.25], ["Y", "4a", 0, 0, 0], ["Zn", "4c", 0, 0.5404, 0.25], ["Te", "4c", 0, 0.9419, 0.25], ["Te", "8f", 0, 0.3768, 0.5574]], "relaxed_in": "r²SCAN+rVV10", "starting_structure": "a measured one from the Crystallography Open Database"}, "ground_state": {"method": "r²SCAN+rVV10", "program": "dft", "energy_above_hull_meV_per_atom": 0, "magnetic_order": "none"}, "notes_on_the_results": {"notes": ["The second strongest line, at 128 cm⁻¹, is 93% as strong as the strongest, so a small error could make them change places.", "The Born charges, as means over directions and each element's atoms, are 1.43 for Cs, 3.50 for Y, 1.55 for Zn and −2.16 for Te. A line's dipole needn't follow from the mean Born charges, since their principal values run from 1.10 to 1.92 for Cs, from 1.52 to 4.62 for Y, from 0.76 to 1.99 for Zn and from −3.21 to −1.14 for Te."]}, "run_times": {"this_property": ["r²SCAN+rVV10 finite-difference Γ-point phonons with their ground state (12 atoms, 48 k-points): 67 s on 16 vCPUs (AMD EPYC).", "r²SCAN DFPT permittivity and Born charges with their ground state (12 atoms, 48 k-points, 216-point k-mesh for the density and further k-points of its own for the field's response): 3.4 min on 4 vCPUs (AMD EPYC 9R45).", "Together these used 31 vCPU-minutes."]}}